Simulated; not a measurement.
{"formula": "YSnF7", "space_group": "P2_1", "property": "dielectric response", "method": {"name": "r²SCAN perturbation theory, at 0 K", "program": "dft", "known_error": "In our tests against measurements, in r²SCAN, electronic permittivities of main-group and closed-shell compounds were typically 4% too high (65 crystals), and static ones under 20 were 4% off (85, mostly measured at room temperature)."}, "notes": ["The indices and the reflectance, at normal incidence, hold well below the gap and above the vibrations, and the polarisability is by Clausius and Mossotti's relation. A single permittivity is a mean over directions, and the single index and the reflectance follow from the mean electronic permittivity. The principal indices are listed lowest first, and the birefringence is their spread.", "Tensors have x along a and y in the plane of a and b, and a Born tensor is that of the atom at its site's listed position, with a row for each direction of the field. An element's sites are numbered in the structure's order.", "The listed frequencies are harmonic, at Γ and transverse, with each degenerate set given once. Stability away from Γ wasn't calculated.", "The static permittivity is for a cell that keeps its shape, so it leaves out any part from a piezoelectric strain.", "The values leave out spin–orbit coupling.", "The remaining notes are on the crystal's structure and ground state.", "A real form can lie above another if it is made at high pressure or temperature. DFT can also misrank two forms, as r²SCAN puts rutile above anatase, and hcp Co above bcc.", "The gap of a halide in r²SCAN is typically 25 to 35% too narrow, by our tests."], "caution": "The crystal's structure or ground state is in some doubt; see the notes after the results.", "values": {"static_permittivity": 6.31, "electronic_permittivity": 2.16, "ionic_permittivity": 4.15, "refractive_index": 1.47, "principal_refractive_indices": [1.463, 1.47, 1.473], "birefringence": 0.011, "reflectance_below_the_gap": 0.036, "electronic_polarisability_Å3_per_formula_unit": 8.92, "static_permittivity_tensor": [[6.39, 0, -0.34], [0, 6.46, 0], [-0.34, 0, 6.07]], "electronic_permittivity_tensor": [[2.14, 0, 0], [0, 2.16, 0], [0, 0, 2.17]], "born_charges_e": [{"site": "Y", "mean": 3.88, "tensor": [[3.74, -0.08, 0.06], [-0.01, 3.94, -0.05], [0.02, 0.05, 3.96]]}, {"site": "Sn", "mean": 3.89, "tensor": [[3.94, -0.07, -0.08], [0.05, 3.87, 0], [-0.04, 0.02, 3.85]]}, {"site": "F1", "mean": -1.2, "tensor": [[-0.85, -0.32, -0.27], [-0.31, -1.39, -0.66], [-0.22, -0.61, -1.37]]}, {"site": "F2", "mean": -1.07, "tensor": [[-1.24, -0.57, 0.12], [-0.6, -1.23, 0.1], [0.11, 0.1, -0.74]]}, {"site": "F3", "mean": -1.08, "tensor": [[-1.25, 0.59, 0.15], [0.59, -1.26, -0.1], [0.14, -0.09, -0.74]]}, {"site": "F4", "mean": -1.14, "tensor": [[-0.68, 0.01, 0.01], [-0.01, -0.66, -0.01], [0.02, -0.02, -2.06]]}, {"site": "F5", "mean": -1.01, "tensor": [[-0.9, 0, 0.32], [-0.01, -0.68, 0.01], [0.3, 0.01, -1.46]]}, {"site": "F6", "mean": -1.13, "tensor": [[-1.4, 0.67, -0.16], [0.67, -1.28, 0.14], [-0.17, 0.16, -0.72]]}, {"site": "F7", "mean": -1.13, "tensor": [[-1.36, -0.65, -0.15], [-0.69, -1.31, -0.15], [-0.15, -0.15, -0.72]]}], "infrared_active_frequencies_cm-1": [39, 41, 61, 69, 79, 91, 122, 131, 137, 142, 157, 159, 162, 165, 176, 176, 179, 179, 186, 195, 196, 197, 213, 216, 228, 237, 242, 252, 260, 268, 274, 276, 293, 297, 297, 322, 326, 425, 455, 461, 475, 478, 541, 542, 557, 559, 563, 570, 590, 619, 637], "permittivity_that_each_adds": [0.07, 0.12, 0.01, 0.0, 0.01, 0.02, 0.0, 0.01, 0.05, 0.07, 0.05, 0.06, 0.1, 0.07, 0.0, 0.16, 0.22, 0.48, 0.21, 0.21, 0.76, 0.02, 0.1, 0.26, 0.08, 0.01, 0.11, 0.03, 0.04, 0.02, 0.03, 0.0, 0.0, 0.0, 0.0, 0.01, 0.01, 0.08, 0.08, 0.0, 0.0, 0.0, 0.11, 0.06, 0.13, 0.07, 0.15, 0.01, 0.01, 0.01, 0.0], "other_optical_frequencies_cm-1": [], "highest_polar_longitudinal_frequency_cm-1": 646}, "structure": {"cell": {"a": 5.962, "b": 5.676, "c": 8.132, "beta": 102.7}, "sites": [["Y", "2a", 0.1565, 0, 0.1882], ["Sn", "2a", 0.3121, 0.0086, 0.7257], ["F", "2a", 0.0395, 0.7011, 0.0199], ["F", "2a", 0.0534, 0.7873, 0.7064], ["F", "2a", 0.1092, 0.2877, 0.7086], ["F", "2a", 0.2657, 0.0018, 0.4796], ["F", "2a", 0.3693, 0.0091, 0.9731], ["F", "2a", 0.4331, 0.7316, 0.2678], ["F", "2a", 0.4561, 0.2548, 0.2595]], "relaxed_in": "r²SCAN", "starting_structure": "a calculated one from the Alexandria database"}, "ground_state": {"method": "r²SCAN", "program": "dft", "energy_above_hull_meV_per_atom": 8, "magnetic_order": "none"}, "notes_on_the_results": {"notes": ["Of the 4.15 that the ions add to the mean permittivity, 0.76 comes from the vibration at 196 cm⁻¹ (kinetic energy 65% F and 30% Y) and 0.48 from that at 179 cm⁻¹ (49% F and 46% Y). The lowest vibration that adds 0.1 or more is at 41 cm⁻¹ (97% F), and adds 0.12. The polar vibrations' mean frequency, weighted by what each adds and taken over inverse squares, is 153 cm⁻¹. That leaves out those under 41 cm⁻¹, which together add only 0.07.", "The lowest optical vibration's kinetic energy is 98% F, and the highest one's 99% F.", "The remaining notes are on the crystal's structure and ground state.", "The crystal lies 8 meV per atom above another structure of this formula, one from the Materials Project in space group P2_1/c."]}, "run_times": {"this_property": ["r²SCAN DFPT Γ-point phonons, permittivity and Born charges with their ground state (18 atoms, 36 k-points, further k-points of its own for the field's response): 92 s on 16 vCPUs (Intel Xeon)."]}}